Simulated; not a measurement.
{"formula": "PuFeAl", "space_group": "C2/m", "property": "relaxed structure and formation energy", "method": {"name": "r²SCAN", "program": "dft", "known_error": "On compounds of Pa to Cm in our tests, with or without rVV10, it missed over 50 measured formation enthalpies by 0.07 to 0.08 eV per atom and 147 volumes by 2.2% on average."}, "notes": ["A learned potential took the relaxation's first steps, and DFT finished it. No distortion of lower symmetry was looked for, except any that an order of spins or orbitals brings, so the crystal may be unstable against one.", "The values with spin–orbit coupling rest on a further run, with no atom moved and the spins started along c. All the others leave it out. With Pa to Cm we haven't tested the coupling's effect on the formation energy against measurement, and it can differ much between functionals and between programs.", "The hull is built from a list of measured and predicted phases of these elements, in the same method. Most of those were relaxed by a learned potential and then loosely by DFT, which in a few left the potential's cell as it was.", "In our tests the cohesive energies of 22 transition metals missed by 0.4 eV per atom on average, and a compound carries its elements' errors in proportion.", "In our tests the cohesive energies of Th to Cm missed by up to 1 eV per atom.", "The density takes Pu's mass number as 244.", "The states at the Fermi level are averaged over about 0.1 eV.", "Our list of phases has no other structure of this formula, so none was compared.", "r²SCAN puts the magnetic metals Cr, Fe and Co too low in energy beside many of their compounds, so one that has been made can seem unstable, most of all where that element is among its competing phases. In our tests, the formation energies of CoSb, Co₂P, Zr₂Co, HfCo₂, FeGe, FeSi and Cr₃Si lay about 0.1 to 0.2 eV per atom above measured ones, but those of Pt's alloys with Cr or Fe (CrPt₃, FePt, FePt₃ and Fe₃Pt) lay about as far below.", "A partly filled 5f shell has several states in r²SCAN, and a calculation can end in one that is up to 0.1 eV per atom above the lowest, with another gap and another ranking of the magnetic orders. In our tests, r²SCAN's volumes for metals with moments on plutonium ran from 6% too small to 10% too large.", "The moments on plutonium are the spins alone, without the orbital moment, which opposes the spin and is usually as large or larger. The real moments on plutonium, and their order, may be quite different, and in many such metals they vanish. With five 5f electrons plutonium's real moment is about 1 μB at most, and with six it is zero, so a larger spin here doesn't mean a larger real moment.", "Plutonium has no stable isotope, so this crystal is radioactive.", "DFT can miss strong correlation in the 5f bands of plutonium, so the real states at the Fermi level may be quite different.", "r²SCAN can give a metal moments that are too large, or that the real one lacks, and can choose the wrong order."], "structure": {"cell": {"a": 11.047, "b": 4.407, "c": 4.695, "beta": 104.5}, "sites": [["Pu", "4i", 0.1292, 0, 0.3247], ["Fe", "4i", 0.1946, 0, 0.8755], ["Al", "4i", 0.4199, 0, 0.2045]], "relaxed_in": "r²SCAN", "before_relaxation": {"source": "a calculated one from the Open Quantum Materials Database", "left_out_as_compressed": true, "compared_with": "the relaxed cell, which is over 3% larger"}}, "values": {"formation_energy_eV_per_atom": -0.241, "energy_above_hull_meV_per_atom": 52, "cohesive_energy_eV_per_atom": 4.07, "band_gap_eV": 0.0, "states_at_fermi_level_per_eV_per_atom": 0.71, "unenhanced_sommerfeld_coefficient_mJ_per_K2_per_mol_of_atoms": 1.67, "density_g_per_cm3": 9.81, "volume_Å3_per_atom": 18.44, "magnetic_order": "ferrimagnetic", "kind_of_order_is_decided_in_this_method": true, "net_moment_μB_per_formula_unit": 3.46, "formation_energy_with_spin_orbit_eV_per_atom": -0.257, "band_gap_with_spin_orbit_eV": 0.0, "states_at_fermi_level_with_spin_orbit_per_eV_per_atom": 0.79, "dimensions_of_bonding": 3, "is_polar": false, "nearest_neighbours_Å": {"Pu–Fe": 2.39, "Fe–Al": 2.52}, "neighbours": {"Pu": "5 Fe (2 at 2.39 to 2.50 and 3 at 3.23 to 3.46 Å, the nearest two 147° apart), 7 Al (2 at 3.14, 4 at 3.26 and 1 at 3.40 Å) and 4 Pu (2 at 3.53, 1 at 3.62 and 1 at 3.63 Å)", "Fe": "4 Pu (1 at 2.39, 1 at 2.50 and 2 at 3.23 Å), 3 Al (2 at 2.52 and 1 at 2.58 Å) and 2 Fe at 2.65 Å", "Al": "3 Fe (2 at 2.52 and 1 at 2.58 Å), 2 Al at 2.89 and 2.92 Å and 6 Pu (2 at 3.14 and 4 at 3.26 Å)"}, "lowest_mixture_of_other_formulas": [{"formula": "Fe3Al", "space_group": "R-3m", "share_of_atoms": 0.444, "formation_energy_eV_per_atom": -0.188, "structure_is_from": "our own calculations"}, {"formula": "Pu3Al", "space_group": "Pm-3m", "share_of_atoms": 0.356, "formation_energy_eV_per_atom": -0.32, "structure_is_by_analogy": true}, {"formula": "PuAl2", "space_group": "Fd-3m", "share_of_atoms": 0.2, "formation_energy_eV_per_atom": -0.478, "structure_is_from": "the Materials Project"}], "energy_above_that_mixture_meV_per_atom": 52}, "notes_on_the_results": {"notes": ["The formation energy is relative to distorted δ-Pu (not its usual form, antiferromagnetic in r²SCAN, unlike the real metal), ferromagnetic bcc Fe and fcc Al.", "The relaxed crystal is itself among the listed phases, one from OQMD."]}, "run_times": {"relaxation_and_ground_state": ["The learned potential PET-OMat, first guess at the structure, which DFT may not use (6 atoms): 10 s on 4 vCPUs (AMD EPYC).", "r²SCAN single point, 31 runs (spin-polarised): from 20 s (6 atoms, 100 k-points) to 10 min (12 atoms, 480 k-points) on 4 vCPUs, summing to 86 min.", "r²SCAN single point, 2 runs (12 atoms, spin-polarised, light settings): 62 s (168 k-points) and 95 s (192 k-points) on one H100 GPU.", "r²SCAN single point, 2 runs (12 atoms, spin-polarised, light settings): 1.8 min (180 k-points) and 4.9 min (168 k-points) on 16 vCPUs (Intel Xeon).", "r²SCAN relaxation, 3 runs (spin-polarised): from 3.3 min (12 atoms, 180 k-points, 2 steps) to 24 min (12 atoms, 180 k-points, 13 steps) on 4 vCPUs (Intel Xeon), summing to 37 min.", "r²SCAN single point, with its SCF unconverged, 2 runs (12 atoms, spin-polarised, light settings): 10 min (192 k-points) and 12 min (168 k-points) on 4 vCPUs (Intel Xeon).", "r²SCAN single point with band energies (6 atoms, 864 k-points, bands at 540 k-points, spin-polarised): 2.7 min on 4 vCPUs (AMD EPYC 9R45).", "r²SCAN single point with density of states (6 atoms, 243 k-points, 1,944-point k-mesh for the density of states, spin-polarised): 3.2 min on 4 vCPUs (Intel Xeon).", "r²SCAN+SOC single point with density of states (6 atoms, 243 k-points, 1,944-point k-mesh for the density of states): 4.1 min on 16 vCPUs (Intel Xeon).", "Together these used 13 vCPU-hours and 2.6 min of an H100."]}}